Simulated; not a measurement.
{"formula": "Zr2BiSb", "space_group": "P6_3/mmc", "property": "orbital make-up of the electronic states", "method": {"name": "r²SCAN+rVV10, with Löwdin's projections of the states", "program": "our DFT code", "known_error": "In our tests on 61 crystals, our DFT code and VASP agreed within 0.05 eV on a centre and 1 point on a share nine times in ten, but another choice of orbitals often changes a share by 10 to 60% of itself, and typically moves a centre by 0.1 eV, or by 0.3 for an early metal's d and 0.7 for a metal's p."}, "notes": ["Our DFT code projects the states on free atoms' orbitals, made orthogonal by Löwdin's method, and our own script averages over energy, so counts and shares are approximate.", "A shell's centre is the mean energy of the middle 80% of its filled states, over all its element's atoms, and its marks are the means around their 10% and 90% points. Its count includes its share of the bonds, so a formally empty shell has one too.", "Energies are from the Fermi level, and states are counted down to −17 eV. A shell may have gaps between its marks, so its centre is a mean and needn't be a level. Weight in a distant band can pull a mark far out, and the centre too.", "Densities of states are of both spins, and are converged to about 5%, except beside narrow peaks and in dips. Those at the Fermi level are averaged over about 0.1 eV, so beside a steep edge they take in its tail.", "The rest of the states lies in shells that aren't named, such as most elements' outer s, or in no orbital, as between the atoms. Most metals' empty p shells aren't projected on, so their neighbours' counts and shares take in part of that weight.", "These states are calculated without spin–orbit coupling, which would split Bi 6p and Sb 5p."], "values": {"filled_shells": {"Zr 4d": {"electrons_per_atom": 3.2, "centre_eV": -2.45, "lower_mark_eV": -6.5, "upper_mark_eV": -0.4}, "Bi 6s": {"electrons_per_atom": 1.6, "centre_eV": -11.39, "lower_mark_eV": -12.0, "upper_mark_eV": -10.1}, "Bi 6p": {"electrons_per_atom": 3.6, "centre_eV": -2.96, "lower_mark_eV": -4.7, "upper_mark_eV": -1.6}, "Sb 5s": {"electrons_per_atom": 1.5, "centre_eV": -10.34, "lower_mark_eV": -10.8, "upper_mark_eV": -9.2}, "Sb 5p": {"electrons_per_atom": 3.7, "centre_eV": -3.68, "lower_mark_eV": -5.1, "upper_mark_eV": -2.4}}, "states_at_the_fermi_level_per_eV_per_atom": 0.37, "mean_states_per_eV_per_atom_in_ranges_from_the_fermi_level": {"−1.5 to 0 eV": 0.4, "−0.3 to 0 eV": 0.38, "0 to 0.3 eV": 0.35, "0 to 1.5 eV": 0.87}, "shares_at_the_fermi_level_percent": {"Zr 4d": 90, "Bi 6p": 3, "Sb 5p": 2, "the rest": 4}, "states_at_the_fermi_level_per_eV_per_atom_of_its_element": {"Zr 4d": 0.66, "Bi 6s": 0.004, "Bi 6p": 0.044, "Sb 5s": 0.001, "Sb 5p": 0.03}}, "structure": {"cell": {"a": 4.147, "c": 13.692}, "sites": [["Zr", "4f", "1/3", "2/3", 0.6137], ["Bi", "2c", "1/3", "2/3", 0.25], ["Sb", "2a", 0, 0, 0]], "relaxed_in": "r²SCAN+rVV10", "starting_structure": "a calculated one from the Alexandria database"}, "ground_state": {"method": "r²SCAN+rVV10", "program": "our DFT code", "energy_above_hull_meV_per_atom": 39, "magnetic_order": "none"}, "notes_on_the_results": {"notes": ["Within 1.5 eV of the Fermi level the density of states, per eV and atom and averaged over about 0.1 eV, is highest (1.71) at the upper end of that range. Within 1.5 eV of the Fermi level it is lowest (0.25) at −1.35 eV."]}, "run_times": {"this_property": ["Our DFT code, r²SCAN+rVV10 single point with density of states (8 atoms, 300 k-points, 1,620-point k-mesh for the density of states): 14 s on 16 vCPUs (AMD EPYC)."]}}